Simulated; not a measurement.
{"formula": "LiTl", "space_group": "Cmce", "property": "relaxed structure and formation energy", "method": {"name": "r²SCAN", "program": "our DFT code", "known_error": "On alloys and other crystals with few anions or none in our tests, it missed measured formation enthalpies by 0.05 eV per atom and volumes by 1.5% on average. Its competing phases and elements may have used any of our builds. Put on one zero, their energies agreed within 0.13 meV per atom in nine of ten, but about one magnetic run in fifty ended in another state."}, "notes": ["The values with spin–orbit coupling rest on a further run, with no atom moved. All the others leave it out. In our tests on six compounds, our DFT code and VASP differed by 0.01 eV per atom on average in the coupling's effect on the formation energy.", "The hull is built from a list of measured and predicted phases of these elements, in the same method. Most of those were relaxed by a learned potential and then loosely by DFT, which in a few left the potential's cell as it was.", "Without spin–orbit coupling, which lowers free atoms of Tl, Pb, Bi and Po, the cohesive energy is too high.", "The states at the Fermi level are averaged over about 0.1 eV.", "A label such as Li1 counts that element's sites, in the structure's order.", "The formation energy is relative to bcc Li and hcp Tl."], "caution": "Some of these results are doubtful; see the notes after them.", "values": {"formation_energy_eV_per_atom": -0.164, "energy_above_hull_meV_per_atom": 86, "cohesive_energy_eV_per_atom": 1.99, "band_gap_eV": 0.0, "states_at_fermi_level_per_eV_per_atom": 0.33, "unenhanced_sommerfeld_coefficient_mJ_per_K2_per_mol_of_atoms": 0.79, "density_g_per_cm3": 7.88, "volume_Å3_per_atom": 22.27, "magnetic_order": "none", "formation_energy_with_spin_orbit_eV_per_atom": -0.208, "band_gap_with_spin_orbit_eV": 0.0, "states_at_fermi_level_with_spin_orbit_per_eV_per_atom": 0.29, "dimensions_of_bonding": 3, "is_polar": false, "nearest_neighbours_Å": {"Li–Tl": 2.8}, "neighbours": {"Li1": "6 Tl (2 at 2.80, 2 at 2.89 and 2 at 3.42 Å) and 4 Li (2 at 3.01 and 2 at 3.06 Å)", "Li2": "6 Tl (2 at 2.95, 2 at 3.05 and 2 at 3.06 Å) and 2 Li at 3.06 Å", "Li3": "6 Tl (2 at 2.87, 2 at 3.01 and 2 at 3.11 Å) and 2 Li at 3.01 Å", "Tl1": "6 Li (2 at 2.80, 2 at 2.87 and 2 at 3.06 Å) and 4 Tl (2 at 3.24 and 2 at 3.27 Å)", "Tl2": "6 Li at 2.89 to 3.42 Å and 5 Tl at 3.24 to 3.40 Å"}, "lowest_mixture_of_other_formulas": [{"formula": "Li5Tl6", "space_group": "Immm", "share_of_atoms": 0.688, "formation_energy_eV_per_atom": -0.204, "structure_is_from": "Alexandria"}, {"formula": "Li3Tl2", "space_group": "R-3m", "share_of_atoms": 0.312, "formation_energy_eV_per_atom": -0.269, "structure_is_by_analogy": true}], "energy_above_that_mixture_meV_per_atom": 60}, "measured": ["Measured on LiTl (B2, Pm-3m): formation enthalpy -53.6 kJ/mol.", "Measured on LiTl (B2, Pm-3m): formation enthalpy -53.6 kJ/mol, or -0.278 eV/atom.", "Measured on LiTl (β-brass type, Pm-3m): formation enthalpy -53.6 kJ/mol (298 K).", "Measured on LiTl (Pm-3m): volume 20.27 Å³/atom (diffraction).", "Measured on LiTl (Pm-3m): volume 20.32 Å³/atom (diffraction)."], "structure": {"cell": {"a": 11.557, "b": 11.978, "c": 7.723}, "sites": [["Li", "8d", 0.1536, 0, 0], ["Li", "8e", 0.25, 0.1755, 0.25], ["Li", "8f", 0, 0.1945, 0.9084], ["Tl", "8f", 0, 0.0907, 0.2428], ["Tl", "16g", 0.1417, 0.1228, 0.6013]], "relaxed_in": "r²SCAN", "before_relaxation": {"source": "a calculated one from the Materials Project", "space_group": "Cmce", "cell": {"a": 12.699, "b": 10.691, "c": 8.133}, "sites": [["Li", "8d", 0.1566, 0, 0], ["Li", "8e", 0.25, 0.1539, 0.25], ["Li", "8f", 0, 0.181, 0.8931], ["Tl", "8f", 0, 0.0803, 0.2402], ["Tl", "16g", 0.1417, 0.1462, 0.5893]]}}, "notes_on_the_results": {"notes": ["DFT reaches this structure both by itself and after a learned potential has taken the relaxation's first steps. No distortion of lower symmetry was looked for, except any that an order of spins or orbitals brings, so the crystal may be unstable against one.", "The crystal's relaxation moved far from the starting structure.", "The crystal lies 86 meV per atom above another structure of this formula, a measured one (COD 1537705) in space group Pm-3m. That structure has a formation energy of −0.251 eV per atom and 20.4 Å³ per atom, and is listed with 2 atoms in its primitive cell. On its own mesh of k-points, that structure's gap is zero in r²SCAN.", "No lower state came from starting with parallel or opposed spins."]}, "run_times": {"relaxation_and_ground_state": ["The learned potential PET-MAD, first guess at the structure, which DFT may not use (24 atoms): 16 s on 4 vCPUs (Intel Xeon).", "Our DFT code, r²SCAN single point, 3 runs (24 atoms): from 8 s (54 k-points, light settings) to 30 s (3×3×3 k-mesh, spin-polarised) on 4 vCPUs, summing to 67 s.", "Our DFT code, r²SCAN single point, 11 runs: from 6 s (24 atoms, 90 k-points, light settings) to 22 s (24 atoms, 54 k-points, spin-polarised, light settings) on 16 vCPUs, summing to 2.5 min.", "Our DFT code, r²SCAN relaxation, 6 runs (24 atoms): from 10 s (32 k-points, 5 steps) to 27 s (180 k-points, 5 steps) on 16 vCPUs (AMD EPYC), summing to 1.7 min.", "Our DFT code, r²SCAN single point with band energies (24 atoms, 96 k-points, bands at 76 k-points): 18 s on 16 vCPUs (AMD EPYC).", "Our DFT code, r²SCAN single point with density of states (24 atoms, 36 k-points, 288-point k-mesh for the density of states): 12 s on 16 vCPUs (AMD EPYC).", "Our DFT code, r²SCAN+SOC single point with density of states (24 atoms, 36 k-points, 288-point k-mesh for the density of states): 37 s on 16 vCPUs (AMD EPYC).", "Together these used 90 vCPU-minutes."]}}